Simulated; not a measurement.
{"fragment": "cyclo[CH(SiI)CHCHCHCH]", "formula": "SiC5H5I", "face": "TiSi(210)", "about": "Part of a network of reactions for the thermal atomic layer deposition of TiSi on itself. The slab was cut from the crystal at rev-vdW-DF2's lattice (a = 6.520, b = 3.632, c = 4.994 Å), and is 8.2 Å thick, with its lowest 56% of atoms held and Si outermost. In rev-vdW-DF2 it had the lowest surface energy of 38 endings of 9 low-index faces that aren't polar, each in its smallest cell, at chemical potentials midway between those of the film's equilibria with its two neighbouring solids. In rev-vdW-DF2's tests of this slab with Cl, CO and an adatom, a finer k-mesh than the energies' moved an energy of adsorption by up to 0.005 eV (0.3%), a wider cell (where the site was the same) by 0.006 eV (0.4%), and more held layers by 0.03 eV (1.6%), where the percentages are of those energies' mean size.", "method": "Plane-wave PAW DFT. rev-vdW-DF2 made the structures and vibrations, from starts that learned potentials proposed, and r²SCAN+rVV10, optB88-vdW and RPBE are single points on those structures. optB88-vdW is close kin to rev-vdW-DF2, so their agreement shows little, and RPBE has no dispersion, so it binds large fragments too weakly. A star marks what is adsorbed. Each fragment is alone in its cell on a clean face, where a film that grows is crowded and rough. Energies are electronic, with no zero-point energy unless they say so. The slab is Ti32Si32, with its lowest 36 atoms held, in a cell of 0.97 nm² by 25 Å, with a dipole correction. Its k-mesh is 2×2 shifted for structures and 3×3 shifted for energies, which are extrapolated from a Gaussian smearing of 0.2 eV. Each energy had a search for lower electronic states. rev-vdW-DF2's also tested for a magnet, and the other methods have spin only where it found one. Free molecules and solids were relaxed in rev-vdW-DF2 too, in cells and meshes of their own, and each method has one cutoff for them and the slab. Atoms count as bonded within 1.22 times the sum of their covalent radii plus 0.1 Å, and hollows of different stacking aren't told apart. Wavenumbers are with the slab held still, so by the reduced mass the stretch of a bond to one of its atoms is too low, by up to about half where that atom is much the lighter.", "search": "The learned potential PET-MAD relaxed 112 starts, which were made by docking it at random sites. It then tried 96 changes to the lowest. Another learned potential relaxed 144 more starts. DFT relaxed 5 of the proposed structures.", "known_errors": ["Against 9 binding energies of H, O and small molecules on Ru, Rh and Ir, derived from measurements, the mean absolute error was 0.33 eV (29% of the mean size) in rev-vdW-DF2, 0.49 (43%) in r²SCAN+rVV10, 0.33 (29%) in optB88-vdW and 0.29 (25%) in RPBE. In rev-vdW-DF2, all of them were too strong. RPBE's error is mostly that of NH₃ and two alkanes, which it binds too weakly or not at all. In rev-vdW-DF2, 7 differences between them of over 0.2 eV (0.61 on average) were 25% off, and 100% had the right sign. So rev-vdW-DF2 missed our pass mark (0.2 eV and 25%, with differences under 50% off and 85% right in sign). Trends between faces are barely tested. No measured case had a halogen, a precursor or a large ligand, or was on Mo or a compound.", "A random 75 early fragments were searched again, about three times as hard and from another seed. In rev-vdW-DF2 that found a state over 0.1 eV lower (3% of a mean formation energy) in 6 of them, by at most 0.8 eV. The larger ones among them had had about 50 to 65 starts on PET-MAD, where later ones have 112."], "first_starts_that_became_something_else_on_PET-MAD": {"[I][Si]1[CH]2[CH][CH][CH][CH]21*": 22, "cyclo[CH(Si)CHCHCHCH]* + I*": 19, "[CH]1[CH][CH]2[Si][CH]2[CH]1* + I*": 7, "(Cp)* + I* + Si*": 2, "others": 4}, "formation_energy_eV": {"reaction": "HI(g) + SiH4(g) + 5 CH4(g) → cyclo[CH(SiI)CHCHCHCH]* + 10 H2(g)", "rev-vdW-DF2": 3.48, "r²SCAN+rVV10": 4.29, "optB88-vdW": 3.46, "RPBE": 5.66, "range": "2.20 eV, 52% of their mean size (0.83 eV without RPBE)", "signs": "agree"}, "in_rev-vdW-DF2": {"bonded": "I to 1 Ti; Si to 1 Si and 2 Ti", "bonds_to_the_slab_Å": {"I1–Ti(s)": [2.88], "Si2–Si(s)": [2.37], "Si2–Ti(s)": [2.47, 3.1]}, "own_bonds_Å": {"I1–Si2": 2.71, "Si2–C3": 1.97, "C3–C5": 1.49, "C5–C7": 1.38, "C7–C9": 1.45, "C3–C11": 1.48, "C9–C11": 1.36}, "bader_charge_e": -0.51, "bader_charges_e": {"I1": -0.48, "Si2": 0.61, "C3": -0.55, "C5": -0.15, "C7": -0.11, "C9": -0.04, "C11": -0.04}, "work_function_eV": {"clean": 4.59, "with_it": 4.27}, "d_band_centre_of_the_bonded_atoms_when_clean_eV": 1.05, "largest_move_of_a_slab_atom_Å": 0.19, "wavenumbers_cm-1": "35 53 60 86 90 120 141 173 204 249 268 407 554 654 713 743 796 806 860 893 901 944 982 1021 1061 1091 1196 1264 1361 1416 1508 2970 3092 3112 3123 3135", "poses_and_their_eV_above_it_on_the_structures_mesh": [["I to 1 Ti; Si to 1 Si and 2 Ti", 0.0], ["I to 1 Ti; Si to 1 Si and 1 Ti", 0.08], ["I to 1 Ti; Si to 2 Si and 2 Ti; C to 1 Si; C to 1 Ti (×2)", 0.24]], "structure_Å": "I1 0.00 0.00 2.59; Si2 -2.16 -1.22 1.49; C3 -2.53 -2.48 2.96; H4 -2.83 -1.84 3.80; C5 -3.61 -3.37 2.43; H6 -4.65 -3.07 2.33; C7 -3.11 -4.65 2.33; H8 -3.69 -5.54 2.07; C9 -1.74 -4.66 2.79; H10 -1.08 -5.53 2.78; C11 -1.40 -3.40 3.19; H12 -0.42 -3.08 3.56; Ti(s) 0.30 -0.48 -0.24; Ti(s) -2.87 -0.67 -0.81; Si(s) -1.25 -2.69 -0.12"}, "run_times": ["a search for a fragment's poses with the learned potential PET-MAD (76 atoms): 546 s on 16 vCPUs (AMD EPYC).", "relaxations with a learned potential, and not DFT (76 atoms): 26 s on one shared H100.", "rev-vdW-DF2 relaxation of a slab, 6 runs (64 to 76 atoms): 52 to 654 s each on 16 vCPUs (AMD EPYC, Intel Xeon).", "rev-vdW-DF2 single point on a slab, with a search for lower electronic states, 4 runs (64 to 76 atoms): 60 to 227 s each on 16 vCPUs (AMD EPYC, Intel Xeon).", "r²SCAN+rVV10 single point on a slab, with a search for lower electronic states, 2 runs (64 to 76 atoms): 267 to 346 s each on 16 vCPUs (Intel Xeon).", "optB88-vdW single point on a slab, with a search for lower electronic states, 2 runs (64 to 76 atoms): 41 to 72 s each on 16 vCPUs (AMD EPYC, Intel Xeon).", "RPBE single point on a slab, with a search for lower electronic states, 2 runs (64 to 76 atoms): 32 to 51 s each on 16 vCPUs (AMD EPYC, Intel Xeon).", "rev-vdW-DF2 force constants of an adsorbate by finite differences in the DFT code, 2 runs (76 atoms): 690 to 884 s each on 16 vCPUs (Intel Xeon)."]}